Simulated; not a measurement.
{"formula": "LaN2", "space_group": "C2/c", "property": "electric field gradients and quadrupole couplings", "method": {"name": "r²SCAN", "program": "dft", "known_error": "In our tests on 74 crystals, 83 quadrupole couplings of various elements lay typically 10% from the measured ones, and within 25% four times in five, though small ones can be far off."}, "notes": ["The gradients are for atoms at rest. Vzz is the tensor's principal value of largest size. A coupling is the size of eQVzz/h, for the isotope's tabulated quadrupole moment Q (Stone, IAEA, INDC(NDS)-0833, 2021)."], "caution": "Some of these results are doubtful; see the notes after them.", "values": {"sites": {"La": {"Vzz_1e21_V_per_m2": 9.45, "asymmetry": 0.08, "isotope": "139La", "quadrupole_coupling_size_MHz": 47.1, "highest_NQR_line_MHz": 10.1}, "N": {"Vzz_1e21_V_per_m2": 1.86, "asymmetry": 0.82, "Vzz_axis": "towards a neighbouring N", "isotope": "14N", "quadrupole_coupling_size_MHz": 0.921, "highest_NQR_line_MHz": 0.879}}}, "structure": {"cell": {"a": 6.725, "b": 4.124, "c": 6.52, "beta": 103.57}, "sites": [["La", "4e", 0, 0.2091, 0.25], ["N", "8f", 0.1989, 0.3682, 0.9475]], "relaxed_in": "r²SCAN", "starting_structure": "a calculated one, made by putting other elements into a structure from the Materials Project or the Crystallography Open Database and relaxing it with the learned potential PET-OMat"}, "ground_state": {"method": "r²SCAN", "program": "dft", "energy_above_hull_meV_per_atom": 0, "magnetic_order": "none"}, "notes_on_the_results": {"notes": ["At N, a coarser mesh of k-points changes the gradient by 5%.", "By Löwdin's projections, N's p orbital along the axis of Vzz holds 1.17 electrons, and the two across it 1.34 each on average. These counts move charge from anions to cations, so they compare only between sites with like neighbours, and to about 0.03 electron. In our tests an imbalance of under 0.2 electron followed the gradient poorly.", "At La, a coarser mesh of k-points may change the gradient by up to a quarter, or by 0.04 × 10²¹ V/m² where it is small.", "Where the asymmetry is near 1, Vzz's sign and axis say little."]}, "run_times": {"this_property": ["r²SCAN single point with electric field gradients, 2 runs (6 atoms): 11 s (2,304 k-points) and 21 s (4,608 k-points) on 16 vCPUs (AMD EPYC).", "r²SCAN single point (6 atoms, 1,014 k-points): 23 s on 4 vCPUs (AMD EPYC).", "Together these used 10 vCPU-minutes."]}}